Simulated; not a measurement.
{"formula": "NiCrO3", "space_group": "P-1", "property": "refractive index and optical absorption", "method": {"name": "r²SCAN+U by independent particles, moved to HSE06's gap, without excitons, local fields, phonons or spin–orbit coupling", "program": "dft", "known_error": "We have no test on magnets, and in our tests on 54 other crystals with direct gaps over 1.2 eV, it missed the refractive index measured below the gap by 3% on average."}, "notes": ["The onsets share the error of HSE06's gap. In our tests on 44 magnetic insulators of 3d metals, HSE06 missed the measured gap, mostly an edge of absorption, by 0.7 eV on average, and was usually too wide.", "The remaining notes are on the crystal's structure and ground state.", "In our tests on oxides, the gap in r²SCAN with a U missed measured ones by 0.5 eV on average, and was about as often too wide as too narrow.", "r²SCAN+U can choose the wrong magnetic order, or give one to a crystal that really has none.", "With a U, an order of the d orbitals can distort a crystal far more than it really does."], "caution": "Some of these results are doubtful; see the notes after them.", "values": {"refractive_index_at_long_wavelengths": 2.61, "electronic_permittivity": 6.84, "refractive_index_at_589_nm": 3.55, "refractive_index_at_589_nm_by_polarisation": {"at 65° from b": 2.61, "at 27° from b": 3.43, "at 21° from c": 4.6}, "birefringence_at_long_wavelengths": 0.493, "birefringence_at_589_nm": 1.994, "abbe_number": null, "onset_of_direct_absorption_at_1_per_μm_eV": 2.08, "onset_above_band_gap_eV": 0.08, "onset_of_direct_absorption_at_10_per_μm_eV": 2.14, "direct_absorption_at_589_nm_per_μm": 4.9, "efficiency_of_an_ideal_solar_cell_0.5_μm_thick_by_direct_absorption_percent": 20.1}, "structure": {"cell": {"a": 4.885, "b": 4.925, "c": 5.286, "alpha": 91.77, "beta": 115.54, "gamma": 118.78}, "sites": [["Ni", "2i", 0.2043, 0.3487, 0.0562], ["Cr", "2i", 0.2006, 0.8385, 0.548], ["O", "2i", 0.0094, 0.9499, 0.7363], ["O", "2i", 0.2963, 0.5664, 0.7317], ["O", "2i", 0.3168, 0.7725, 0.2602]], "relaxed_in": "r²SCAN+U (U = 2.4 eV on Ni and 1 eV on Cr)", "starting_structure": "a calculated one from the Open Quantum Materials Database"}, "ground_state": {"method": "r²SCAN+U", "program": "dft", "energy_above_hull_meV_per_atom": 41, "magnetic_order": "antiferromagnetic", "kind_of_order_is_decided_in_this_method": false}, "notes_on_the_results": {"notes": ["Every transition is moved up by 1.28 eV, which makes the least direct gap 2.08 eV, as in HSE06. The band gap in HSE06 is 2.00 eV, and without phonons nothing is absorbed between the two.", "The transition across r²SCAN+U's least direct gap is weak: its Kane energy 2|p|²/m is 0.12 eV, as a mean over polarisations. No transition at that point up to 3.0 eV higher has a mean Kane energy of 1 eV. But absorption is strong just above that gap, so the transition across the least direct gap doesn't describe the edge.", "The polarisations' onsets lie close together: their spread, from where one reaches 1 per μm to where all do, is 0.05 eV.", "Up to 9 eV, the mean ε₂, smoothed by 0.1 eV, has peaks of 6.3 at 2.3 eV, 4.1 at 3.2 eV and 6.9 at 6.9 eV.", "Light of 589 nm lies above the direct gap, so the index there is the real part of a complex one, which we haven't tested and which can change fast with the wavelength. The mean index doesn't rise from 656 nm to 486, where it is 3.01 and 2.46, so it has no Abbe number.", "The mean indices, the absorption, its onsets and the efficiency are from n and k averaged over the three principal polarisations, whose permittivities are the eigenvalues of the complex tensor. The electronic permittivity is the mean of those eigenvalues in the static limit, and so needn't be the mean index squared. At 589 nm the three polarisations have indices of 2.61, 3.46 and 4.58, and coefficients 4πk/λ of 0.51, 2.0 and 12 per μm. The principal polarisations aren't all linear here, so their indices differ from those of linear ones, which give the birefringence. Where the polarisations differ much, a real film or powder can be far from their mean, depending on its grains' size and orientation.", "Sunlight (AM1.5G) offers 14.6 mA/cm² above the band gap of 2.00 eV, of which a film 500 nm thick on a mirror, with no reflection at its front, absorbs 12.8 by direct transitions. With only the radiative loss of a perfect absorber with that gap, a film's efficiency would be 20.1%. That is as uncertain as the absorption near the edge.", "The shift exceeds the gap that it corrects, so the strength of the absorption near the edge is uncertain. Where that absorption is strong, the index is uncertain too, even at long wavelengths. In a magnet one shift for all transitions is crude, and those within an ion's own shell, which colour many such crystals, are missing.", "The remaining notes are on the crystal's structure and ground state.", "The crystal's relaxation began in space group R-3 with 10 atoms in the primitive cell, and didn't keep that symmetry.", "The magnetic order is undecided, since the states that were compared may fill their orbitals differently.", "Against the structure on which the magnetic orders were first compared, the lowest one's relaxation strains the crystal by up to 2.6% and shifts atoms by up to 0.07 Å."]}, "run_times": {"this_property": ["HSE06 single point with band energies (20 atoms, 48 k-points, bands at 6 k-points, spin-polarised): 39 s on 16 vCPUs (AMD EPYC).", "r²SCAN+U single point with independent-particle optics (20 atoms, 256 k-points, 188 bands, k·p interpolation between the k-points, spin-polarised): 2.8 min on 16 vCPUs (Intel Xeon).", "r²SCAN+U single point with independent-particle optics (20 atoms, 256 k-points, 1 k-point for the optics, 65 empty bands, spin-polarised): 3.7 min on 16 vCPUs (Intel Xeon).", "Together these used 1.9 vCPU-hours."]}}